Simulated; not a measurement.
{"formula": "C15H14BrN", "space_group": "Cc", "property": "band gap", "method": {"name": "HSE06, without phonons or spin–orbit coupling, but for the values that name the coupling", "program": "dft", "known_error": ""}, "notes": ["Coordinates of k are in the reciprocal axes of the conventional cell."], "values": {"band_gap_eV": 3.4, "gap_type": "indirect", "valence_top_at": "zone-boundary point k = (0, 1, 0)", "conduction_bottom_at": "zone-boundary point k = (0.5, 0.5, −0.5)", "least_direct_gap_eV": 3.44, "least_direct_gap_at": "zone-boundary point k = (0, 1, 0)", "band_gap_with_spin_orbit_eV": 3.4}, "structure": {"cell": {"a": 7.201, "b": 15.108, "c": 11.452, "beta": 97.48}, "sites": [["C", "4a", 0, 0.0094, 0], ["C", "4a", 0.0033, 0.0823, 0.5129], ["C", "4a", 0.0432, 0.4497, 0.9098], ["C", "4a", 0.0508, 0.3616, 0.876], ["C", "4a", 0.0751, 0.141, 0.4235], ["C", "4a", 0.3606, 0.4723, 0.677], ["C", "4a", 0.3661, 0.4368, 0.1936], ["C", "4a", 0.3846, 0.0144, 0.215], ["C", "4a", 0.3928, 0.1024, 0.1828], ["C", "4a", 0.4248, 0.3357, 0.5643], ["C", "4a", 0.4288, 0.4342, 0.5803], ["C", "4a", 0.4378, 0.3809, 0.1129], ["C", "4a", 0.461, 0.0104, 0.828], ["C", "4a", 0.4769, 0.1654, 0.2624], ["C", "4a", 0.4882, 0.2583, 0.2308], ["H", "4a", 0.053, 0.1953, 0.1081], ["H", "4a", 0.0479, 0.1976, 0.8022], ["H", "4a", 0.0539, 0.0376, 0.9238], ["H", "4a", 0.1021, 0.4706, 0.9973], ["H", "4a", 0.1166, 0.3134, 0.9387], ["H", "4a", 0.1324, 0.1023, 0.3564], ["H", "4a", 0.1828, 0.1863, 0.4639], ["H", "4a", 0.3069, 0.3065, 0.6017], ["H", "4a", 0.3006, 0.4307, 0.7395], ["H", "4a", 0.3073, 0.4078, 0.2672], ["H", "4a", 0.3192, 0.0343, 0.6534], ["H", "4a", 0.3354, 0.1231, 0.0951], ["H", "4a", 0.4115, 0.3177, 0.4713], ["H", "4a", 0.4614, 0.318, 0.8796], ["N", "4a", 0.4358, 0.2888, 0.1273], ["Br", "4a", 0.4578, 0.1321, 0.87]], "relaxed_in": "r²SCAN+rVV10", "starting_structure": "a measured one from the Crystallography Open Database"}, "ground_state": {"method": "r²SCAN+rVV10", "program": "dft", "energy_above_hull_meV_per_atom": 206, "band_gap_eV": 2.65, "magnetic_order": "none"}, "notes_on_the_results": {"notes": ["Spin–orbit coupling doesn't change the gap in r²SCAN on this structure, and so is taken not to change HSE06's.", "The remaining notes are on the crystal's structure and ground state.", "Its volume ends 8% smaller than in the measured structure from which it began. The calculation leaves out thermal and zero-point expansion."]}, "run_times": {"this_property": ["HSE06 single point with band energies (62 atoms, 24 k-points, bands at 3 k-points): 82 s on 32 vCPUs (Intel Xeon).", "r²SCAN single point, 2 runs (62 atoms): 10 s (16 k-points) and 54 s (75 k-points) on 16 vCPUs (Intel Xeon).", "r²SCAN single point with band energies, 2 runs (62 atoms, 16 k-points): 23 s (bands at 27 k-points) and 27 s (bands at 47 k-points) on 16 vCPUs (Intel Xeon).", "r²SCAN+SOC single point with band energies (62 atoms, 16 k-points, with a search for the band edges over many further k-points): 3.4 min on 16 vCPUs (Intel Xeon).", "Together these used 2.1 vCPU-hours.", "Of these, the runs added for a study of the band edges with spin–orbit coupling (methods run: r²SCAN, r²SCAN+SOC) used 84 vCPU-minutes.", "A calculation may also rest on runs that weren't added for it."]}}